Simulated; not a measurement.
{"formula": "Y5In", "space_group": "Cmmm", "property": "magnetic moments under pressure", "method": {"name": "r²SCAN, from cells of slightly less and more volume with the shape and atoms relaxed, at 0 K", "program": "dft", "known_error": "In our tests of r²SCAN on three strongly magnetic metals, the net moment's fall with pressure was within 12% of the measured one in two of them, but three times too small in YFe₂, and in 29 crystals whose d ln m/d ln V was 1 or more, another meta-GGA found no magnetic order in half, and typically differed by a factor of two in the rest."}, "caution": "The crystal's structure or ground state is in some doubt; see the notes after the results.", "values": {"log_moment_slope_with_log_volume": 1.95, "hydrostatic_bulk_modulus_GPa": 44.9}, "structure": {"cell": {"a": 4.921, "b": 15.228, "c": 4.895}, "sites": [["Y", "2a", 0, 0, 0], ["Y", "4i", 0, 0.3332, 0], ["Y", "4j", 0, 0.1586, 0.5], ["In", "2c", 0.5, 0, 0.5]], "relaxed_in": "r²SCAN", "starting_structure": "a calculated one from the Alexandria database"}, "ground_state": {"method": "r²SCAN", "program": "dft", "energy_above_hull_meV_per_atom": 66, "magnetic_order": "antiferromagnetic", "kind_of_order_is_decided_in_this_method": false}, "notes_on_the_results": {"notes": ["With 2% less and more volume (steps of 0.02 in ln V), and the shape and atoms relaxed, in the same magnetic order, the pressure changes by +0.93 and −0.87 GPa, which is a bulk modulus of 44.9 GPa. Each 1% of volume changes a by 0.36%, b by 0.28% and c by 0.36%.", "The integral of the spin density's size, which is 0.37 μB per atom, changes by −3.97% when squeezed and by +3.81% when stretched, so d ln m/d ln V is 1.95.", "The remaining notes are on the crystal's structure and ground state.", "The magnetic order is undecided, since the lowest states are too close to rank with confidence. DFT often gives a metal weak moments that the real one lacks, so this one's may not be real."]}, "run_times": {"this_property": ["r²SCAN relaxation in a fixed cell, 6 runs (12 atoms, 240 k-points, spin-polarised): from 37 s (1 step) to 69 s (2 steps) on 16 vCPUs (AMD EPYC), summing to 5.5 min."]}}